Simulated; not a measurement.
{"formula": "K3Ag3P2", "space_group": "R-3m", "property": "band gap", "method": {"name": "HSE06, without phonons or spin–orbit coupling, but for the values that name the coupling", "program": "dft", "known_error": "In our tests on 80 compounds of Cu or Ag, HSE06 missed the measured gap by 0.35 eV on average, and was usually too narrow."}, "notes": ["Coordinates of k are in the reciprocal axes of the conventional cell."], "structure": {"cell": {"a": 5.868, "c": 20.694}, "sites": [["K", "3a", 0, 0, 0], ["K", "6c", 0, 0, 0.4068], ["Ag", "9d", 0.5, 0, 0.5], ["P", "6c", 0, 0, 0.2524]], "relaxed_in": "r²SCAN+rVV10", "starting_structure": "a calculated one, made by putting other elements into a structure from the Materials Project or the Crystallography Open Database and relaxing it with the learned potential PET-OMat"}, "values": {"band_gap_eV": 1.73, "gap_type": "direct", "valence_top_at": "zone-boundary point k = (0, 0, 1.5)", "conduction_bottom_at": "zone-boundary point k = (0, 0, 1.5)", "least_direct_gap_eV": 1.73, "band_gap_with_spin_orbit_eV": 1.7}, "ground_state": {"method": "r²SCAN+rVV10", "program": "dft", "energy_above_hull_meV_per_atom": 0, "band_gap_eV": 1.34, "magnetic_order": "none"}, "notes_on_the_results": {"notes": ["The gap with spin–orbit coupling is HSE06's, less the 0.03 eV that the coupling takes from the gap in r²SCAN on this structure."]}, "run_times": {"this_property": ["HSE06 single point with band energies (8 atoms, 108 k-points, bands at 2 k-points): 16 s on 16 vCPUs (AMD EPYC).", "r²SCAN single point, 2 runs (8 atoms): 9 s (4×4×4 k-mesh) and 9 s (196 k-points) on 4 vCPUs (Intel Xeon).", "r²SCAN single point with band energies, 2 runs (8 atoms, 4×4×4 k-mesh): 6 s (bands at 12 k-points) and 18 s (bands at 48 k-points) on 4 vCPUs (Intel Xeon).", "r²SCAN+SOC single point with band energies (8 atoms, 4×4×4 k-mesh, with a search for the band edges over many further k-points): 5 s on 16 vCPUs (AMD EPYC).", "Together these used 8.4 vCPU-minutes.", "Of these, the runs added for a study of the band edges with spin–orbit coupling (methods run: r²SCAN, r²SCAN+SOC) used 4.1 vCPU-minutes.", "A calculation may also rest on runs that weren't added for it."]}}